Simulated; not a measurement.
{"step": "Mo((CH3)3CN)2Cl2* → Mo((CH3)3CN)2Cl* + Cl*", "covered_by": "NH*, 16 in the cell, or 9.1 a nm²", "face": "Mo(110)", "about": "Part of a network of reactions for the thermal atomic layer deposition of Mo on itself. The slab was cut from the crystal at rev-vdW-DF2's lattice (a = 3.149 Å), and is 6.7 Å thick, with its lowest 50% of atoms held. In rev-vdW-DF2's tests of this slab with Cl, CO and an adatom, a finer k-mesh than the energies' moved an energy of adsorption by up to 0.03 eV (1.5%), a wider cell (where the site was the same) by 0.02 eV (0.8%), and more held layers by 0.02 eV (0.9%), where the percentages are of those energies' mean size. ", "method": "Plane-wave PAW DFT in our DFT code. rev-vdW-DF2 made the structures and vibrations, from starts that learned potentials proposed, and r²SCAN+rVV10, optB88-vdW and RPBE are single points on those structures. optB88-vdW is close kin to rev-vdW-DF2, so their agreement shows little. RPBE has no dispersion, so it binds large fragments too weakly, to the slab and to each other. A star marks what is adsorbed. Energies are electronic, with no zero-point energy unless they say so. PET-MAD ran with D3 dispersion. The slab is Mo100, with its lowest 50 atoms held, in a cell of 1.75 nm² by 25 Å, with a dipole correction. Its k-mesh is 2×2 shifted for structures and 3×3 for energies, which are extrapolated from a Gaussian smearing of 0.2 eV. Each energy had a search for lower electronic states. rev-vdW-DF2's also tested for a magnet, and the other methods have spin only where it found one. In a bond or a structure the slab's atoms are marked (s) and the layer's (l), and z is from the slab's highest atom under the layer alone. Atoms count as bonded within 1.22 times the sum of their covalent radii plus 0.1 Å, and hollows of different stacking aren't told apart. Wavenumbers are with the slab held still, so by the reduced mass the stretch of a bond to one of its atoms is too low, by up to about half where that atom is much the lighter. The layer is held still too, so the stretch of a heavy atom's bond to one of its light atoms can be several times too low. The layer's copies are spectators, and whatever the equation names is added to them. Every structure has that same count, which stay whole on the slab but are arranged anew, and its energy is taken against the layer alone, as its own search arranged it, which needn't be the lowest way. What is added can squeeze the spectators into the rest of a small cell, which can cost more than on a wide face at this coverage. Only a metal atom that is added, bare or in a complex, may bond to spectators, and not if one of its ligands is their like. Any other bond to one counts as another species, and so as another step. Whether such a layer would form, or last at a process's temperature, isn't tested here. Each reactant and product is at its lowest found, in a cell of its own with the whole layer. But Mo((CH3)3CN)2Cl2* was sought by landing the free molecule, so a lower form may lie behind a barrier. A path may pass through such a form, and the values still count from the given one.", "the_layer_alone_in_rev-vdW-DF2": {"copies_by_their_bonds": {"N to 3 Mo": 11, "N to 4 Mo": 5}}, "search": "The learned potential PET-MAD began 18 scans and 40 guesses with the bonds half made, tried tops in 64 further arrangements of the spectators, and refined the lowest. Another search began from a low pose of Mo((CH3)3CN)2Cl2* that DFT had relaxed, and DFT also tried pulling that apart. DFT tried only the lowest few paths, and a lower one may exist. Moves between sites, of the spectators too, are taken to be faster than the step.", "known_errors": ["Against 15 barriers of small molecules on Ru, Rh, Ir and NiAl, derived from measurements (three are those of functionals that match molecular beams, one of them RPBE), the mean absolute error was 0.41 eV (46% of the mean size) in rev-vdW-DF2, 0.50 (55%) in r²SCAN+rVV10, 0.35 (39%) in optB88-vdW and 0.16 (18%) in RPBE. On average rev-vdW-DF2 put the 7 from the gas 0.56 eV (77%) too low, the 5 splittings on the surface 0.29 eV (31%) too low and the 3 recombinations 0.28 eV (22%) too high. In rev-vdW-DF2, 29 differences between them of over 0.2 eV (0.87 on average) were 58% off, and 86% had the right sign. So rev-vdW-DF2 missed our pass mark (0.2 eV and 25%, with differences under 50% off and 85% right in sign). RPBE met it. Trends between faces are barely tested. No measured case had a halogen, a precursor or a large ligand, or was on Mo or a silicide.", "In all 26 whole reactions that were checked against tabulated enthalpies (of metal halides, carbonyls and RuO₄), all four methods put the way from the gaseous precursor to the film too far uphill, by a mean 1.6 to 1.9 eV a molecule (47% to 57% of the mean size). Their spread doesn't show this error, and how it's shared among the steps is unknown.", "That check is of clean faces. Among spectators only two values were checked, water's binding among O on Ru and CO's barrier to burning among O on Rh (with 0.44 of a layer, against the measured 0.5), and the mean absolute error was 0.18 eV (20% of the mean size) in rev-vdW-DF2, 0.33 (37%) in r²SCAN+rVV10, 0.18 (21%) in optB88-vdW and 0.27 (30%) in RPBE. These are too few for a pass.", "A lower arrangement may exist. A fragment that is no step's reactant has seldom had such a start.", "Of 161 random states and tops on covered faces, a search twice as long from another seed found one lower by over 0.1 eV for 29 (18%), by 1.12 eV at most, and only a higher one for 25. It found one for 1 of the 2 that had none.", "In 14 random cases with no spin in the narrower cells, VASP's r²SCAN+rVV10 gave the saddles' heights over their two ends within 0.008 eV of this program's on average (1.0% of their mean size), and 0.04 eV at worst."], "outcome": "In DFT a rough band between a minimum of the reactants and one of the products showed no saddle above both, so the top is the highest minimum on it.", "top_above_the_reactants_eV": {"covered": {"rev-vdW-DF2": 0.31, "r²SCAN+rVV10": 0.44, "optB88-vdW": 0.31, "RPBE": 0.3, "range": "0.14 eV, 41% of their mean size (0.13 eV without RPBE)"}, "clean": {"rev-vdW-DF2": 0.11, "r²SCAN+rVV10": 0.06, "optB88-vdW": 0.23, "RPBE": 0.56}}, "top_above_the_free_molecule_eV": {"covered": {"rev-vdW-DF2": -3.07, "r²SCAN+rVV10": -3.64, "optB88-vdW": -3.13, "RPBE": 0.79, "range": "4.43 eV, 167% of their mean size (0.57 eV without RPBE)", "signs": "differ, but only by RPBE's"}, "clean": {"rev-vdW-DF2": -5.42, "r²SCAN+rVV10": -6.06, "optB88-vdW": -5.31, "RPBE": -1.76}}, "rise_of_the_top_from_the_clean_face_eV": {"rev-vdW-DF2": 2.35, "r²SCAN+rVV10": 2.43, "optB88-vdW": 2.18, "RPBE": 2.56, "range": "0.38 eV, 16% of their mean size (0.25 eV without RPBE)", "signs": "agree"}, "entrance": "PET-MAD pressed the molecule through the layer onto the slab and lifted it off in several ways, and DFT relaxed only the highest point of the lowest one or two, with the height of its centre held and springs that keep its bonds from stretching far, which can raise it. A point whose layer then moved by over 0.8 Å is passed over, so the easiest way in may be lower. It lay 3.2 Å from the slab, and at -0.63 eV against the free molecule in rev-vdW-DF2. So no clear barrier over the gas was seen, but the potential may hide one further in. The layer moved by up to 0.4 Å in that relaxation, so a point further in may lie higher.", "rates": {"about": "By transition-state theory, at kT/h over the highest in free energy of the top and the two sides, with no tunnelling, diffusion or count of equivalent paths. Where two fragments meet, a constant is per site, and is to be multiplied by both coverages. The adsorbate's atoms vibrate harmonically on a rigid slab, with imaginary modes and those under 50 cm⁻¹ raised to that, which understates the entropy of what is loosely bound. They leave out the layer's own vibrations and the entropy of its arrangements. The products apart have no energy here, so no rise to them is counted.", "°C": [200, 300, 400], "forward": {"rev-vdW-DF2_zero_point_change_to_the_top_eV": -0.02, "rev-vdW-DF2_prefactor_over_the_top_at_300_°C_per_s": "3.9e+13", "log10_rate_constant_per_s": {"rev-vdW-DF2": [10.5, 11.1, 11.6], "r²SCAN+rVV10": [9.1, 10.0, 10.6], "optB88-vdW": [10.5, 11.1, 11.5], "RPBE": [10.6, 11.2, 11.6], "range": [1.5, 1.2, 1.0], "range_without_RPBE": [1.4, 1.1, 1.0]}}, "from_the_gas": {"about": "Of an ideal gas that is trapped at every collision, and then either leaves or takes this step, on 15 sites a nm². It assumes a free way to where the path begins, which may be a ready hole in the layer, so the real chance may be orders of magnitude lower.", "collisions_per_site_and_s_at_10_Pa": [4600.0, 4200.0, 3900.0], "log10_chance_per_collision_if_the_way_in_is_free": {"rev-vdW-DF2": [0.0, 0.0, 0.0], "r²SCAN+rVV10": [0.0, 0.0, 0.0], "optB88-vdW": [0.0, 0.0, 0.0], "RPBE": [-17.0, -15.3, -14.1], "range": [17.0, 15.3, 14.1], "range_without_RPBE": [0.0, 0.0, 0.0]}}}, "in_rev-vdW-DF2": {"apart": {"Mo((CH3)3CN)2Cl2*": "Mo to 3 Mo; N to 1 Mo (×2); Cl to 3 Mo"}, "along_the_path": {"before": {"eV_against_the_top_on_the_structures_mesh": -0.04, "parting_Mo1–Cl31_Å": 2.89, "bonded": "Mo to 4 Mo; N to 1 Mo; N to 2 Mo; Cl to 2 Mo"}, "top": {"eV_against_the_top_on_the_structures_mesh": 0.0, "parting_Mo1–Cl31_Å": 3.64, "bonded": "Mo to 4 Mo; N to 1 Mo; N to 2 Mo; Cl to 3 Mo"}, "after": {"eV_against_the_top_on_the_structures_mesh": 0.0, "parting_Mo1–Cl31_Å": 3.64, "bonded": "Mo to 4 Mo; N to 1 Mo; N to 2 Mo; Cl to 3 Mo"}}, "at_the_top": {"bonds_to_the_slab_Å": {"Mo1–Mo(s)": [2.39, 2.81, 3.02, 3.3], "N15–Mo(s)": [2.07], "N29–Mo(s)": [2.24, 2.31], "Cl31–Mo(s)": [2.56, 2.57, 2.87]}, "own_bonds_Å": {"C2–C6": 1.54, "C6–C7": 1.54, "C6–C11": 1.55, "Mo1–N15": 1.94, "C6–N15": 1.5, "C16–C20": 1.54, "C20–C21": 1.54, "C20–C25": 1.54, "Mo1–N29": 1.97, "C20–N29": 1.53, "Mo1–Cl30": 2.4}, "bader_charge_e": -1.72, "bader_charges_e": {"Mo1": 1.21, "C2": 0.01, "C6": 0.34, "C7": 0.01, "C11": 0.02, "N15": -1.13, "C16": 0.0, "C20": 0.31, "C21": 0.01, "C25": 0.01, "N29": -1.13, "Cl30": -0.63, "Cl31": -0.59}, "work_function_eV": {"the_layer_alone": 3.08, "with_it": 3.35}, "wavenumbers_cm-1": "43 61 75 85 95 110 116 125 142 143 151 154 186 203 204 216 220 236 244 251 268 280 285 302 307 319 347 383 387 403 411 474 492 498 508 584 589 760 769 829 888 892 895 902 904 924 928 998 1002 1004 1008 1134 1146 1177 1184 1186 1189 1327 1331 1335 1340 1362 1369 1408 1413 1416 1419 1424 1426 1437 1439 1445 1448 1452 1462 2900 2906 2929 2934 2939 2946 2968 2977 2985 2989 3000 3010 3016 3019 3024 3026 3049 3053", "to_the_nearest_spectators_Å": ["H13–H(l) 1.71", "H28–H(l) 1.86", "H4–H(l) 2.26"], "structure_Å": "Mo1 0.00 0.00 1.92; C2 -0.52 -4.01 3.43; H3 -1.58 -3.89 3.17; H4 -0.05 -4.63 2.66; H5 -0.45 -4.54 4.40; C6 0.15 -2.63 3.56; C7 -0.67 -1.84 4.60; H8 -0.73 -2.42 5.53; H9 -0.21 -0.87 4.83; H10 -1.68 -1.65 4.22; C11 1.59 -2.80 4.10; H12 2.20 -1.90 3.91; H13 2.12 -3.66 3.67; H14 1.56 -2.96 5.19; N15 0.14 -1.91 2.25; C16 1.67 1.09 4.39; H17 0.64 1.42 4.56; H18 2.28 1.39 5.26; H19 1.69 -0.01 4.35; C20 2.27 1.70 3.12; C21 2.16 3.23 3.26; H22 2.54 3.74 2.36; H23 1.12 3.53 3.41; H24 2.74 3.55 4.14; C25 3.76 1.31 3.13; H26 4.24 1.43 2.15; H27 4.30 1.94 3.85; H28 3.90 0.27 3.46; N29 1.52 1.26 1.86; Cl30 -1.55 1.25 3.27; Cl31 -3.36 -1.41 1.99; Mo(s) 0.33 -2.51 0.27; Mo(s) -0.81 0.03 -0.33; Mo(s) 1.09 2.47 0.02; Mo(s) 2.03 0.02 -0.03; Mo(s) -4.95 -2.58 -0.09; Mo(s) -2.32 -2.50 -0.09; Mo(s) -3.49 -0.03 -0.16; H(l) 1.94 -4.02 2.00; H(l) 3.43 -1.00 2.19; H(l) 0.41 -6.79 2.21"}}, "notes": ["On the clean face, the Mo–Cl distance is already 3.14 Å in the minimum before the saddle, which is past what counts as a bond. ", "In RPBE the reactant lies above the free molecule at this structure, so barriers and rates from that state mean little there."], "doubts": ["Some of these results are doubtful; see the notes after them."], "notes_on_the_results": {"doubts": ["In rev-vdW-DF2 1 of 5 starts of Mo((CH3)3CN)2Cl2* on the clean face didn't stay as they were. The lowest of those became Mo((CH3)3CN)2Cl* + Cl*, 0.01 eV below the given state, which may be short-lived.", "On PET-MAD 58 of 112 starts of Mo((CH3)3CN)2Cl2* on the clean face broke up, so it may split as it lands. Its state is only the lowest that stayed whole.", "Another path has a saddle in rev-vdW-DF2, at +0.59 eV from this top."]}, "run_times": ["a search for a fragment's layers with the learned potential PET-MAD (158 atoms): 1,638 s on 16 vCPUs (AMD EPYC).", "anneals by molecular dynamics, and relaxations with a learned potential, and not DFT (132 atoms): 91 s on one shared H100.", "relaxations with a learned potential, and not DFT (132 atoms): 2 s on one shared H100.", "rev-vdW-DF2 relaxation of a slab in our DFT code, 5 runs (132 atoms): 108 to 542 s each on 16 vCPUs (AMD EPYC, Intel Xeon).", "rev-vdW-DF2 single point on a slab in our DFT code, with a search for lower electronic states, 3 runs (132 atoms): 90 to 723 s each on 16 vCPUs (AMD EPYC).", "a search for a fragment's poses with the learned potential PET-MAD (131 atoms): 2,173 s on 16 vCPUs (AMD EPYC).", "a search for a step's saddles with the learned potential PET-MAD, 3 runs (131 to 163 atoms): 1,099 to 4,228 s each on 16 vCPUs (AMD EPYC).", "a search for a fragment's poses among spectators with the learned potential PET-MAD (163 atoms): 2,045 s on 16 vCPUs (Intel Xeon).", "rev-vdW-DF2 search for a saddle and its ends in our DFT code, with the learned potential PET-MAD choosing the steps, 3 runs (163 atoms): 2,364 to 7,810 s each on 16 vCPUs (AMD EPYC, Intel Xeon).", "r²SCAN+rVV10 single point on a slab in our DFT code, with a search for lower electronic states, 2 runs (132 to 163 atoms): 456 to 503 s each on 16 vCPUs (AMD EPYC).", "optB88-vdW single point on a slab in our DFT code, with a search for lower electronic states, 2 runs (132 to 163 atoms): 181 to 361 s each on 16 vCPUs (AMD EPYC, Intel Xeon).", "RPBE single point on a slab in our DFT code, with a search for lower electronic states, 2 runs (132 to 163 atoms): 142 to 166 s each on 16 vCPUs (AMD EPYC, Intel Xeon).", "a run of our DFT code that needed more memory (163 atoms): 307 s on 16 vCPUs (AMD EPYC).", "rev-vdW-DF2 single point on a slab in our DFT code, with a search for lower electronic states (163 atoms): 321 s on 32 vCPUs (AMD EPYC).", "rev-vdW-DF2 force constants of an adsorbate by finite differences in our DFT code, 6 runs (163 atoms): 1,307 to 2,956 s each on 16 vCPUs (AMD EPYC, Intel Xeon)."]}